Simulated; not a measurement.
{"formula": "InRhO3", "space_group": "Pnma", "property": "surface energy and band edges", "of": {"face": "(0 0 1)", "termination": "2 O, with O at 0.30 Å beneath it as cut"}, "method": {"name": "r²SCAN on a slab, with HSE06 for the band edges that are marked so", "program": "dft", "known_error": "In our tests on ten faces, ionisation energies were on average 0.4 eV off in HSE06 and 0.8 in r²SCAN, and up to 1.1 and 1.7 too low (MgO), and seven faces' affinities 0.3 and 0.4 eV off on average, and up to 0.9 and 1.2; the surface energy is untested."}, "notes": ["The band edges are the crystal's own, and leave out the face's states in the gap.", "The cut breaks 14.3 In–O (2.17 to 2.37 Å) and 9.5 Rh–O (2.02 Å) bonds per nm², for the two new faces together.", "The slab is bare and stoichiometric. A learned potential (PET-OMat) chose its cut and starting positions, from which r²SCAN relaxed it, with its middle held. A reconstruction may have been missed.", "The remaining notes are on the crystal's structure and ground state.", "A real form can lie above another if it is made at high pressure or temperature. DFT can also misrank two forms, as r²SCAN puts rutile above anatase, and hcp Co above bcc.", "The gap of an oxide of Zn, Cd, In or tetravalent Sn in r²SCAN is often half the real one."], "caution": "The crystal's structure or ground state is in some doubt; see the notes after the results.", "values": {"surface_energy_J_per_m2": 1.65, "ionisation_energy_eV": 4.86, "electron_affinity_eV": 3.94, "ionisation_energy_hse06_eV": 5.64, "electron_affinity_hse06_eV": 3.45, "gap_at_face_eV": 0.61, "empty_surface_states_below_conduction_bottom_eV": 0.32, "tensile_surface_stress_averaged_over_directions_N_per_m": 2.6, "outer_atoms_move_out_from_slab_middle_A": {"O": -0.19}}, "structure": {"cell": {"a": 5.435, "b": 7.729, "c": 5.255}, "sites": [["In", "4c", 0.0646, 0.25, 0.4744], ["Rh", "4a", 0, 0, 0], ["O", "4c", 0.431, 0.25, 0.6374], ["O", "8d", 0.1983, 0.5775, 0.695]], "relaxed_in": "r²SCAN", "starting_structure": "a calculated one from the Materials Project", "slab": {"atoms": 60, "thickness_A": 15.8, "surface_cell": {"a": 5.43, "b": 7.73, "gamma": 90.0}}}, "ground_state": {"method": "r²SCAN", "program": "dft", "energy_above_hull_meV_per_atom": 47, "magnetic_order": "none"}, "notes_on_the_results": {"notes": ["The band edges in HSE06 rest on its gap for the crystal, of 2.19 eV. In our tests on eight semiconductors of Ru or Ir, HSE06's gaps were 0.3 eV wider than measured on average, and r²SCAN's were the nearer in six.", "The remaining notes are on the crystal's structure and ground state.", "Another structure of this formula, one from the Materials Project in space group P2_1/c, lies 30 meV per atom below the crystal."]}, "run_times": {"this_property": ["The learned potential PET-OMat, first guess at the structure, which DFT may not use (20 atoms): 8 s on 4 vCPUs (Intel Xeon).", "The learned potential PET-OMat, screening and relaxations of candidate slabs, 3 runs (at most 128 atoms): from 2.1 min (1 face) to 13 min (13 faces) on 16 vCPUs (AMD EPYC), summing to 17 min.", "r²SCAN single point, 10 runs: from 19 s (40 atoms, 16 k-points, cell with vacuum) to 2.8 min (60 atoms, 110 k-points, cell with vacuum) on 16 vCPUs (AMD EPYC), summing to 11 min.", "r²SCAN single point, 5 runs: from 23 s (20 atoms, 168 k-points) to 45 s (40 atoms, 12 k-points, cell with vacuum) on 4 vCPUs (AMD EPYC), summing to 2.6 min.", "r²SCAN relaxation in a fixed cell, 7 runs (cell with vacuum): from 24 s (40 atoms, 15 k-points, 6 steps) to 2.1 min (60 atoms, 49 k-points, 7 steps) on 16 vCPUs (AMD EPYC), summing to 6.4 min.", "HSE06 single point with band energies (20 atoms, 64 k-points, bands at 2 k-points): 25 s on 16 vCPUs (AMD EPYC).", "r²SCAN single point with band energies, 2 runs (20 atoms, bands at 1 k-point): 18 s (64 k-points) and 23 s (96 k-points) on 4 vCPUs (AMD EPYC).", "r²SCAN single point with band energies, 2 runs (60 atoms, 24 k-points, bands at 22 k-points, cell with vacuum): 63 to 73 s each on 16 vCPUs (AMD EPYC).", "HSE06 single point, 3 runs (40 atoms, cell with vacuum): from 87 s (9 k-points) to 2.0 min (16 k-points) on 16 vCPUs (AMD EPYC), summing to 5.2 min.", "Together these used 11 vCPU-hours.", "These runs were for 3 cuts of its faces together."]}}